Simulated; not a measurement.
{"formula": "RbKCO3", "space_group": "C2/c", "property": "refractive index and optical absorption", "method": {"name": "r²SCAN by independent particles, moved to HSE06's gap, without excitons, local fields, phonons or spin–orbit coupling", "program": "dft", "known_error": "In our tests on 54 crystals with direct gaps over 1.2 eV, it missed the refractive index measured below the gap by 3% on average, while Abbe numbers were about a quarter too high, and absorption near the edge was often only half the measured."}, "notes": ["Local fields, which are strong in a molecule or a molecular ion, would lower the index most along its bonds, and can halve the birefringence, though they hardly changed a carbonate's.", "The remaining notes are on the crystal's structure and ground state.", "The gap in r²SCAN is typically 20 to 30% too narrow, by our tests."], "structure": {"cell": {"a": 5.828, "b": 10.193, "c": 6.679, "beta": 97.56}, "sites": [["Rb", "4e", 0, 0.332, 0.25], ["K", "4a", 0, 0, 0], ["C", "4e", 0, 0.6654, 0.25], ["O", "4e", 0, 0.7922, 0.25], ["O", "8f", 0.1787, 0.3978, 0.705]], "relaxed_in": "r²SCAN", "starting_structure": "a calculated one, made by putting other elements into a structure from the Materials Project or the Crystallography Open Database and relaxing it with the learned potential PET-OMat"}, "values": {"refractive_index_at_long_wavelengths": 1.55, "electronic_permittivity": 2.4, "refractive_index_at_589_nm": 1.56, "refractive_index_at_589_nm_by_polarisation": {"at 23° from c": 1.48, "along b": 1.6, "at 16° from a": 1.6}, "birefringence_at_long_wavelengths": 0.109, "birefringence_at_589_nm": 0.115, "abbe_number": 67, "onset_of_direct_absorption_at_1_per_μm_eV": 7.16, "onset_above_band_gap_eV": 1.43, "onset_of_direct_absorption_at_10_per_μm_eV": 8.36, "direct_absorption_at_589_nm_per_μm": 0, "efficiency_of_an_ideal_solar_cell_0.5_μm_thick_by_direct_absorption_percent": 0.0}, "ground_state": {"method": "r²SCAN", "program": "dft", "energy_above_hull_meV_per_atom": 0, "magnetic_order": "none"}, "notes_on_the_results": {"notes": ["Every transition is moved up by 1.16 eV, which makes the least direct gap 5.73 eV, as in HSE06. That is also its band gap.", "The transition across r²SCAN's least direct gap, at Γ, is forbidden or nearly so: its Kane energy 2|p|²/m is under 0.01 eV. The first transition at that point whose mean Kane energy is 1 eV or more lies 1.49 eV higher.", "Direct absorption that is under 1 per μm, but can still matter in a thick piece, begins at the least direct gap of 5.73 eV.", "Some polarisation reaches 1 per μm at 7.12 eV, and at 7.52 eV all of them do, a spread of 0.40 eV. The first polarisation lies along b and the last at 20° from c, 90° apart.", "Up to 13 eV, the mean ε₂, smoothed by 0.1 eV, has peaks of 5.2 at 8.7 eV and 1.9 at 10.2 eV.", "The onsets share the error of HSE06's gap. In our tests on crystals other than halides to which it gave 4 to 6 eV, HSE06 missed 14 measured band gaps by 0.4 eV on average, nearly always too narrow, and 28 edges of absorption by as much, either way."]}, "run_times": {"this_property": ["HSE06 single point with band energies (12 atoms, 30 k-points, bands at 4 k-points): 6 s on 16 vCPUs (AMD EPYC).", "r²SCAN single point with independent-particle optics (12 atoms, 90 k-points, 81 bands, k·p interpolation between the k-points): 36 s on 4 vCPUs (Intel Xeon).", "r²SCAN single point with independent-particle optics (12 atoms, 90 k-points, 1 k-point for the optics, 25 empty bands): 15 s on 4 vCPUs (Intel Xeon).", "Together these used 5.0 vCPU-minutes."]}}